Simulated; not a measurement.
{"formula": "Sr6Si2NF", "space_group": "Fm-3m", "property": "electric field gradients and quadrupole couplings", "method": {"name": "r²SCAN+rVV10", "program": "dft", "known_error": "In our tests on 74 crystals, 83 quadrupole couplings of various elements lay typically 10% from the measured ones, and within 25% four times in five, though small ones can be far off."}, "notes": ["The gradients are for atoms at rest. Vzz is the tensor's principal value of largest size. A coupling is the size of eQVzz/h, for the isotope's tabulated quadrupole moment Q (Stone, IAEA, INDC(NDS)-0833, 2021)."], "caution": "The crystal's structure or ground state is in some doubt; see the notes after the results.", "values": {"sites": {"Sr": {"Vzz_1e21_V_per_m2": -5.47, "asymmetry": 0.0, "Vzz_axis": "along ⟨100⟩ (along its bonds to F and N)", "isotope": "87Sr", "quadrupole_coupling_size_MHz": 40.3, "highest_NQR_line_MHz": 6.72}, "Si": {"Vzz_1e21_V_per_m2": 0.0}, "N": {"Vzz_1e21_V_per_m2": 0.0}, "F": {"Vzz_1e21_V_per_m2": 0.0}}}, "structure": {"cell": {"a": 10.157}, "sites": [["Sr", "24e", 0.2434, 0, 0], ["Si", "8c", 0.25, 0.25, 0.25], ["N", "4a", 0, 0, 0], ["F", "4b", 0.5, 0.5, 0.5]], "relaxed_in": "r²SCAN+rVV10", "starting_structure": "a calculated one from the Alexandria database"}, "ground_state": {"method": "r²SCAN+rVV10", "program": "dft", "energy_above_hull_meV_per_atom": 20, "magnetic_order": "none"}, "notes_on_the_results": {"notes": ["Among the atoms of Sr, Vzz lies along 3 different directions.", "The remaining notes are on the crystal's structure and ground state.", "In r²SCAN+rVV10, a gap as narrow as this crystal's is often half the real one, or less."]}, "run_times": {"this_property": ["r²SCAN+rVV10 single point with electric field gradients (10 atoms, 6×6×6 k-mesh): 10 s on 4 vCPUs (AMD EPYC)."]}}